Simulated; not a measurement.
{"formula": "MoCrAs4", "space_group": "Cm", "property": "band gap", "method": {"name": "HSE06, without phonons or spin–orbit coupling", "program": "dft", "known_error": "In our tests HSE06 closed several narrow gaps, of up to 0.3 eV, and an optical one of 0.75 eV. A zero can also be false where the real crystal has a lower symmetry."}, "notes": ["The run keeps the crystal's symmetry, so it could miss a gap that needs orbitals or charges to order.", "The remaining notes are on the crystal's structure and ground state.", "r²SCAN puts the magnetic metals Cr, Fe and Co too low in energy beside many of their compounds, so one that has been made can seem unstable, most of all where that element is among its competing phases.", "r²SCAN can give a metal moments that are too large, or that the real one lacks, and can choose the wrong order."], "values": {"band_gap_eV": 0.0}, "structure": {"cell": {"a": 9.057, "b": 3.401, "c": 7.575, "beta": 120.39}, "sites": [["Mo", "2a", 0, 0, 0], ["Cr", "2a", 0.3168, 0, 0.4031], ["As", "2a", 0.298, 0, 0.7254], ["As", "2a", 0.5603, 0, 0.297], ["As", "2a", 0.7526, 0, 0.0982], ["As", "2a", 1.0057, 0, 0.6593]], "relaxed_in": "r²SCAN", "starting_structure": "a calculated one from the Open Quantum Materials Database"}, "ground_state": {"method": "r²SCAN", "program": "dft", "energy_above_hull_meV_per_atom": 74, "band_gap_eV": 0.0, "magnetic_order": "antiferromagnetic"}, "notes_on_the_results": {"notes": ["The valence and conduction bands overlap, by at least 0.08 eV."]}, "run_times": {"this_property": ["HSE06 single point with band energies (12 atoms, 72 k-points, bands at 12 k-points, spin-polarised): 48 s on 16 vCPUs (AMD EPYC).", "HSE06 single point (12 atoms, 72 k-points, spin-polarised): 39 s on 16 vCPUs (AMD EPYC).", "Together these used 23 vCPU-minutes."]}}